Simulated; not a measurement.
{"material": "amorphous Lu₀.₈Hf₀.₂O₁.₆ on Ge", "family": "amorphous insulators on silicon, germanium and other cubic channels", "design": {"channel": "Ge", "host": "Lu", "guest": "Hf", "share": 0.2, "nitrogen": 0}, "what": "one cell of amorphous Lu₀.₈Hf₀.₂O₁.₆", "formula": "Hf8Lu32O64", "method": "Quenched from the melt with the learned potential PET-MAD, which also gave the vibrations, and relaxed with its cell in r²SCAN (our DFT code). The gap with vibrations is from one snapshot, so its difference from the gap at rest is noisy. A gap is at Γ. It passes over one filled level for every 20 anions, and up to as many empty ones that are spread over fewer than ten atoms. The optical permittivity is from r²SCAN in VASP.", "check_against_measurements": {"summary": "This method failed its check, against internal photoemission from one group on 12 channels and photoemission from seven groups on silicon. Between channels, a change in the insulator's conduction edge over the channel's valence edge was 0.68 eV off (root mean square), where 0.5 was allowed and predicting no change gives 0.70. A change of insulator was 0.69 eV off for electrons, against 0.64, and 0.87 for holes, against 0.92. Without silica, both were about twice as far off as predicting no change. Against internal photoemission, the conduction edges of insulators other than silica lay 0.5 eV too low on silicon, on average, and 0.5 eV too high on germanium. Barriers for holes were 0.7 eV too high on average, and Al₂O₃'s and HfO₂'s on silicon 0.9 to 2.3 eV too high. Nine of the alloy channels weren't compared, SiGe among them. The channel's gap, which the barrier for electrons subtracts, is unchecked, as are the density, the permittivity and the bonds.", "properties": {}}, "caveats": ["By our own rule, a cell is partly crystallised if its cations' strongest Bragg peak is over half a perfect crystal's. Glassy ones have 0.15 to 0.4 of it, and some lie between.", "The hybrid's gaps of these glasses can miss those of real films by about 2 eV either way. Silica's is 9.9 eV against a measured 8.9 (Afanas'ev and Stesmans, 2000)."], "quench_ps": 14.4, "partly_crystallised": true, "density_g_cm3": 9.718, "optical_permittivity_zz": 3.874, "gap_ev": {"r2scan": 4.167, "hse06": 5.343, "dielectric_dependent_pbe0": 6.154, "dielectric_dependent_pbe0_with_vibrations": 5.797}, "cations": {"Hf": {"anions_around": 6.375, "median_bond_angstrom": 2.133}, "Lu": {"anions_around": 6.438, "median_bond_angstrom": 2.25}}, "largest_force_left_ev_angstrom": 0.035, "structure_from_learned_potential": {"lattice_angstrom": [[11.163, 0.0, 0.0], [0.0, 11.163, 0.0], [0.0, 0.0, 11.163]], "sites_fractional": [["O", 0.6265, 0.2725, 0.026], ["O", 0.1521, 0.3192, 0.8595], ["Lu", 0.3001, 0.021, 0.1485], ["O", 0.1756, 0.9387, 0.2815], ["Hf", 0.3019, 0.8467, 0.4087], ["Lu", 0.6818, 0.6837, 0.0201], ["O", 0.8766, 0.2323, 0.8592], ["O", 0.4172, 0.9724, 0.3084], ["Lu", 0.4787, 0.4887, 0.0335], ["O", 0.7166, 0.6241, 0.3992], ["O", 0.0195, 0.9982, 0.5126], ["Lu", 0.569, 0.7345, 0.5073], ["Lu", 0.5957, 0.9518, 0.2272], ["O", 0.9539, 0.1232, 0.1621], ["O", 0.33, 0.194, 0.2444], ["Lu", 0.8958, 0.0579, 0.7659], ["Lu", 0.9323, 0.3247, 0.4413], ["O", 0.5084, 0.439, 0.2188], ["Lu", 0.3801, 0.605, 0.2549], ["O", 0.7666, 0.41, 0.5353], ["Lu", 0.7642, 0.3908, 0.9381], ["Lu", 0.8314, 0.3187, 0.6911], ["Hf", 0.6984, 0.8327, 0.7708], ["Hf", 0.0038, 0.8399, 0.5991], ["O", 0.1309, 0.5632, 0.8655], ["Lu", 0.6376, 0.4385, 0.3964], ["O", 0.8648, 0.311, 0.0814], ["O", 0.0095, 0.2587, 0.6284], ["Lu", 0.5517, 0.5205, 0.7398], ["O", 0.9219, 0.7369, 0.4664], ["O", 0.7248, 0.8036, 0.1594], ["Lu", 0.9535, 0.6468, 0.8862], ["O", 0.794, 0.3641, 0.2943], ["Hf", 0.2055, 0.4478, 0.9827], ["O", 0.5272, 0.0786, 0.5424], ["O", 0.3873, 0.7917, 0.5764], ["Lu", 0.3926, 0.7522, 0.957], ["Hf", 0.1481, 0.9354, 0.9056], ["O", 0.4791, 0.0529, 0.0774], ["O", 0.959, 0.6497, 0.2356], ["O", 0.2985, 0.573, 0.0744], ["Hf", 0.8233, 0.7519, 0.3108], ["Lu", 0.4905, 0.2477, 0.1567], ["O", 0.2805, 0.4793, 0.3678], ["Lu", 0.5627, 0.2316, 0.6593], ["O", 0.6913, 0.8746, 0.3876], ["O", 0.2582, 0.8569, 0.0548], ["Lu", 0.2722, 0.6921, 0.6929], ["O", 0.3974, 0.608, 0.8249], ["O", 0.2907, 0.8496, 0.8114], ["O", 0.751, 0.151, 0.6489], ["O", 0.8951, 0.476, 0.7871], ["Lu", 0.4038, 0.9701, 0.6711], ["Lu", 0.0798, 0.4381, 0.7144], ["O", 0.5926, 0.8888, 0.6379], ["O", 0.1016, 0.3772, 0.106], ["O", 0.3596, 0.3419, 0.0003], ["O", 0.6816, 0.6654, 0.6826], ["O", 0.726, 0.0461, 0.1109], ["Lu", 0.1506, 0.1315, 0.5646], ["O", 0.0412, 0.4356, 0.3318], ["O", 0.2845, 0.2488, 0.4772], ["O", 0.9371, 0.8809, 0.2277], ["Lu", 0.1183, 0.5856, 0.4357], ["Lu", 0.3649, 0.4154, 0.536], ["O", 0.5129, 0.544, 0.5396], ["O", 0.5688, 0.8099, 0.8984], ["O", 0.4498, 0.7468, 0.3563], ["O", 0.9865, 0.0313, 0.9374], ["O", 0.2199, 0.7055, 0.3073], ["Lu", 0.8389, 0.5958, 0.582], ["O", 0.841, 0.5536, 0.0276], ["Lu", 0.8642, 0.9211, 0.0415], ["Hf", 0.4198, 0.1374, 0.4114], ["O", 0.6604, 0.3591, 0.765], ["Lu", 0.3213, 0.2134, 0.8461], ["O", 0.2188, 0.526, 0.6077], ["Lu", 0.6137, 0.0939, 0.9478], ["O", 0.9664, 0.6926, 0.7016], ["O", 0.5152, 0.3016, 0.4705], ["O", 0.162, 0.7677, 0.5348], ["Lu", 0.004, 0.035, 0.3259], ["O", 0.3017, 0.0104, 0.5012], ["O", 0.5898, 0.1493, 0.2863], ["Lu", 0.9276, 0.4661, 0.1799], ["O", 0.2125, 0.0922, 0.984], ["O", 0.4915, 0.1136, 0.7991], ["O", 0.8285, 0.1262, 0.3736], ["O", 0.81, 0.7712, 0.9094], ["Lu", 0.1932, 0.3211, 0.2994], ["O", 0.2549, 0.0946, 0.7212], ["O", 0.8294, 0.9078, 0.648], ["Hf", 0.7887, 0.1925, 0.2069], ["O", 0.075, 0.203, 0.3843], ["O", 0.5029, 0.6695, 0.0984], ["Lu", 0.0143, 0.2122, 0.9972], ["O", 0.7496, 0.9894, 0.866], ["O", 0.9899, 0.4861, 0.5472], ["O", 0.038, 0.8058, 0.9906], ["Lu", 0.7165, 0.0149, 0.5197], ["O", 0.6216, 0.5263, 0.9236], ["O", 0.0591, 0.9334, 0.7454], ["Lu", 0.1014, 0.7849, 0.1769], ["O", 0.4149, 0.3507, 0.7148]]}, "structure_after_r2scan": {"lattice_angstrom": [[11.138, -0.084, 0.312], [-0.084, 11.112, 0.177], [0.312, 0.177, 11.127]], "sites_fractional": [["O", 0.6071, 0.3011, 0.0407], ["O", 0.159, 0.3282, 0.8593], ["Lu", 0.3162, 0.0301, 0.1458], ["O", 0.1925, 0.9337, 0.2791], ["Hf", 0.3006, 0.8375, 0.4118], ["Lu", 0.6717, 0.687, 0.02], ["O", 0.8121, 0.2175, 0.8659], ["O", 0.4243, 0.9732, 0.3208], ["Lu", 0.4958, 0.4648, 0.036], ["O", 0.7232, 0.6259, 0.3916], ["O", 0.0314, 0.9861, 0.5028], ["Lu", 0.5683, 0.7337, 0.5002], ["Lu", 0.6078, 0.958, 0.2255], ["O", 0.0097, 0.1768, 0.1867], ["O", 0.3329, 0.1963, 0.2602], ["Lu", 0.8876, 0.067, 0.7602], ["Lu", 0.9265, 0.3068, 0.4431], ["O", 0.5132, 0.4478, 0.228], ["Lu", 0.371, 0.6021, 0.248], ["O", 0.7498, 0.4043, 0.5353], ["Lu", 0.7618, 0.3968, 0.9422], ["Lu", 0.8237, 0.3263, 0.6946], ["Hf", 0.6973, 0.8279, 0.7631], ["Hf", 0.9983, 0.8355, 0.5993], ["O", 0.1297, 0.5765, 0.8338], ["Lu", 0.6362, 0.4463, 0.3923], ["O", 0.8694, 0.3099, 0.0741], ["O", 0.9986, 0.2312, 0.6647], ["Lu", 0.5403, 0.5166, 0.7384], ["O", 0.9272, 0.7361, 0.4571], ["O", 0.7286, 0.8082, 0.1534], ["Lu", 0.9495, 0.6457, 0.8839], ["O", 0.7933, 0.3572, 0.2942], ["Hf", 0.2185, 0.4817, 0.9619], ["O", 0.5218, 0.0808, 0.5462], ["O", 0.39, 0.7812, 0.5778], ["Lu", 0.3803, 0.7442, 0.9563], ["Hf", 0.1586, 0.9568, 0.8925], ["O", 0.5029, 0.0659, 0.0927], ["O", 0.9606, 0.6557, 0.2204], ["O", 0.2531, 0.6145, 0.0776], ["Hf", 0.8334, 0.7607, 0.3017], ["Lu", 0.5161, 0.2493, 0.2086], ["O", 0.2679, 0.46, 0.3555], ["Lu", 0.5636, 0.2349, 0.6535], ["O", 0.6955, 0.8738, 0.3856], ["O", 0.2636, 0.878, 0.0415], ["Lu", 0.2595, 0.6787, 0.6945], ["O", 0.3739, 0.5826, 0.8434], ["O", 0.2852, 0.8354, 0.8059], ["O", 0.7494, 0.1595, 0.6339], ["O", 0.9062, 0.4581, 0.8105], ["Lu", 0.4074, 0.9544, 0.6791], ["Lu", 0.0782, 0.424, 0.715], ["O", 0.5917, 0.8878, 0.6343], ["O", 0.101, 0.4042, 0.0887], ["O", 0.348, 0.3604, 0.9973], ["O", 0.6729, 0.6634, 0.6677], ["O", 0.7578, 0.0585, 0.1029], ["Lu", 0.1417, 0.1091, 0.5952], ["O", 0.0284, 0.4319, 0.33], ["O", 0.2911, 0.226, 0.5385], ["O", 0.949, 0.8952, 0.2159], ["Lu", 0.1145, 0.5715, 0.4359], ["Lu", 0.3597, 0.4067, 0.524], ["O", 0.5114, 0.5356, 0.5325], ["O", 0.5596, 0.7962, 0.8881], ["O", 0.4452, 0.7368, 0.3516], ["O", 0.9929, 0.0484, 0.9315], ["O", 0.2136, 0.7023, 0.315], ["Lu", 0.8286, 0.5948, 0.5652], ["O", 0.8279, 0.5592, 0.0337], ["Lu", 0.8692, 0.9129, 0.0245], ["Hf", 0.3977, 0.1263, 0.432], ["O", 0.6498, 0.3627, 0.7688], ["Lu", 0.3286, 0.223, 0.8526], ["O", 0.2144, 0.5159, 0.5962], ["Lu", 0.6383, 0.1224, 0.9435], ["O", 0.9337, 0.6885, 0.698], ["O", 0.5026, 0.2945, 0.4313], ["O", 0.1582, 0.7551, 0.5447], ["Lu", 0.0306, 0.0371, 0.3234], ["O", 0.2922, 0.9913, 0.5221], ["O", 0.6367, 0.1358, 0.293], ["Lu", 0.9269, 0.4697, 0.174], ["O", 0.2157, 0.1118, 0.9983], ["O", 0.499, 0.1241, 0.8066], ["O", 0.8545, 0.1224, 0.3795], ["O", 0.8069, 0.7694, 0.9013], ["Lu", 0.1719, 0.3164, 0.2663], ["O", 0.2522, 0.0736, 0.7612], ["O", 0.8275, 0.9168, 0.6401], ["Hf", 0.8128, 0.1892, 0.2137], ["O", 0.0936, 0.2069, 0.4108], ["O", 0.4882, 0.655, 0.0918], ["Lu", 0.0342, 0.2254, 0.9966], ["O", 0.741, 0.9805, 0.8645], ["O", 0.9738, 0.4643, 0.5591], ["O", 0.0409, 0.8087, 0.9775], ["Lu", 0.714, 0.0194, 0.5115], ["O", 0.6237, 0.5362, 0.9127], ["O", 0.0556, 0.9423, 0.7347], ["Lu", 0.1153, 0.781, 0.1624], ["O", 0.4167, 0.3555, 0.7081]]}, "run_times": ["r²SCAN and HSE06 on the channel's crystal in our DFT code (8 atoms): 44 s on 16 vCPUs (Intel Xeon).", "melt, quench and vibrations of the glass with PET-MAD, 6 runs (104 atoms): 2,492 to 2,646 s each on 4 vCPUs (AMD EPYC).", "r²SCAN relaxation of the glass in our DFT code, 6 runs (104 atoms): 141 to 782 s each on 16 vCPUs (AMD EPYC, Intel Xeon).", "levels of the glass in our DFT code, once with HSE06 and twice with dielectric-dependent PBE0, 6 runs (104 atoms): 577 to 1,160 s each on 16 vCPUs (AMD EPYC, Intel Xeon).", "melt and quench of the insulator on the channel with PET-MAD, 10 runs (221 atoms): 728 to 1,458 s each on 16 vCPUs (AMD EPYC, Intel Xeon).", "r²SCAN relaxation of the stack in our DFT code, 10 runs (221 atoms): 308 to 902 s each on 16 vCPUs (AMD EPYC, Intel Xeon)."]}